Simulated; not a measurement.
{"formula": "RuO4", "space_group": "C2/c", "property": "electric field gradients and quadrupole couplings", "method": {"name": "r²SCAN+rVV10", "program": "dft", "known_error": "In our tests on 74 crystals, 83 quadrupole couplings of various elements lay typically 10% from the measured ones, and within 25% four times in five, though small ones can be far off."}, "notes": ["The gradients are for atoms at rest. Vzz is the tensor's principal value of largest size. A coupling is the size of eQVzz/h, for the isotope's tabulated quadrupole moment Q (Stone, IAEA, INDC(NDS)-0833, 2021). A site's number counts its element's sites in the structure's order.", "The remaining notes are on the crystal's structure and ground state.", "In a crystal of molecules, the gap in r²SCAN+rVV10 was typically 35 to 45% narrower than by G₀W₀ in our tests."], "values": {"sites": {"Ru": {"Vzz_1e21_V_per_m2": -0.25, "asymmetry": 0.67, "isotope": "101Ru", "quadrupole_coupling_size_MHz": 2.81, "highest_NQR_line_MHz": 0.786}, "O1": {"Vzz_1e21_V_per_m2": 5.52, "asymmetry": 0.03, "Vzz_axis": "towards a neighbouring Ru", "isotope": "17O", "quadrupole_coupling_size_MHz": 3.42, "highest_NQR_line_MHz": 1.03}, "O2": {"Vzz_1e21_V_per_m2": 5.5, "asymmetry": 0.03, "Vzz_axis": "towards a neighbouring Ru", "isotope": "17O", "quadrupole_coupling_size_MHz": 3.41, "highest_NQR_line_MHz": 1.02}}}, "structure": {"cell": {"a": 9.104, "b": 4.285, "c": 8.239, "beta": 116.61}, "sites": [["Ru", "4e", 0, 0.2444, 0.25], ["O", "8f", 0.1188, 0.0171, 0.4272], ["O", "8f", 0.1197, 0.4715, 0.1918]], "relaxed_in": "r²SCAN+rVV10", "starting_structure": "a calculated one from the Materials Project"}, "ground_state": {"method": "r²SCAN+rVV10", "program": "dft", "energy_above_hull_meV_per_atom": 89, "magnetic_order": "none"}, "notes_on_the_results": {"notes": ["By Löwdin's projections, O1's p orbital along the axis of Vzz holds 1.41 electrons, and the two across it 1.56 each on average; O2's p orbital along the axis of Vzz holds 1.41 electrons, and the two across it 1.56 each on average. These counts move charge from anions to cations, so they compare only between sites with like neighbours, and to about 0.03 electron. In our tests an imbalance of under 0.2 electron followed the gradient poorly."]}, "run_times": {"this_property": ["r²SCAN+rVV10 single point with electric field gradients (10 atoms, 288 k-points): 15 s on 16 vCPUs (Intel Xeon).", "r²SCAN+rVV10 single point (10 atoms, 288 k-points): 11 s on 16 vCPUs (Intel Xeon).", "Together these used 6.9 vCPU-minutes."]}}